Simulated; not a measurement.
{"series": "B in place of an atom near conductors' faces", "what_changes": "the face and the site", "about": "These values are gathered from the members' own records, and the series may have further members that aren't given here. A pair of members is compared in the methods that have both. The methods disagree on it if two put it in opposite orders, each by more than any stated margin, and it's otherwise too close to tell if one is within that margin. Signs are counted likewise. A percentage is null where the mean size is within the margin. Agreement between methods doesn't show that they're right.", "quantities": [{"quantity": "the formation energy at the inner site, in eV", "methods_and_checks": ["Plane-wave PAW DFT in VASP 6.6.1, with its usual datasets at 450 eV. rev-vdW-DF2 made the structures, from the proposals of the learned potential PET-MAD. RPBE, BEEF-vdW and r²SCAN+rVV10 are single points on those, with all lengths scaled to each one's own lattice. The face is an ideal one, in a small cell with no other defect, and energies are electronic unless they say otherwise. The outer site is that element's outermost, and the inner one the deepest that was calculated on the same sublattice, each with its depth under the face's outermost atoms. B, C, N, O, P, S, the halogens, Ga, As, In and Sb are counted from their hydrides less H2, H from H2, Mn from its free atom, and the rest from their solids. Our check against measurements, mostly quoted ones, had only lone atoms in pure metals, with no halogen and only two on a lattice site. It added the interstitials' zero-point energies. For the deepest H's energy against the enthalpy of solution in the bulk, in 14 cases (H), rev-vdW-DF2 was off by a mean 0.11 eV (24% of their mean size), and by 21% in the changes between them, which met our mark. The first figure is 42% in RPBE, 52% in BEEF-vdW and 23% in r²SCAN+rVV10. For the face's state against the deepest, beside the enthalpy of segregation, in 15 cases (C, S, Si and H), rev-vdW-DF2 was off by a mean 0.29 eV (23% of their mean size), and by 56% in the changes between them, which missed our mark. The first figure is 25% in RPBE, 25% in BEEF-vdW and 30% in r²SCAN+rVV10. Those on a lattice site were off by 0.70 eV (50%) and 0.75 eV (79%), against measurements that we had marked beforehand as weak."], "members": [{"member": "Al at 0.0 and 4.1 Å in CoAl(110)"}, {"member": "Al at 0.0 and 4.2 Å in NiAl(110)", "RPBE": 1.31, "BEEF-vdW": 1.31, "r²SCAN+rVV10": 1.25}, {"member": "Al at 0.0 and 4.2 Å in RuAl(110)"}, {"member": "Al at 0.0 and 4.3 Å in RhAl(110)", "rev-vdW-DF2": 1.73, "RPBE": 1.98, "BEEF-vdW": 2.0, "r²SCAN+rVV10": 2.03}, {"member": "Al at 0.0 and 4.7 Å in Al(111)", "note": "At 0.0 Å the guest lies 2.0 Å off the site, beside or over the vacancy, rather than in it. At 4.7 Å the guest lies 1.9 Å off the site, beside or over the vacancy, rather than in it. The state at 2.4 Å has a whole plane of the film shifted sideways by 0.3 Å, so its energy may depend on the slab's size. The state at 2.4 Å isn't the lowest that was found. A structure with one of the film's atoms moved by over 1.5 Å lies 0.16 eV lower, in rev-vdW-DF2 on the structures' mesh, and such structures weren't sought for themselves."}, {"member": "Al at 0.0 and 4.7 Å in θ-CuAl₂(001)", "note": "At 0.0 Å the guest lies 0.9 Å off the site, beside or over the vacancy, rather than in it. At 4.7 Å the guest lies 1.2 Å off the site, beside or over the vacancy, rather than in it. The state at 2.3 Å isn't the lowest that was found. A structure with one of the film's atoms moved by over 1.5 Å lies 0.54 eV lower, in rev-vdW-DF2 on the structures' mesh, and such structures weren't sought for themselves. The state at 4.7 Å may be a magnet, as its test with spin gave no usable energy."}, {"member": "Al at 0.0 and 4.9 Å in Al₃Sc(111)", "note": "At 0.0 Å the guest lies 0.9 Å off the site, beside or over the vacancy, rather than in it."}, {"member": "Al at 0.0 and 5.3 Å in Al₃Ta(110)", "rev-vdW-DF2": 1.1, "RPBE": 1.43, "BEEF-vdW": 1.38, "r²SCAN+rVV10": 1.35}, {"member": "Al at 0.0 and 5.4 Å in Al₃Ti(110)"}, {"member": "Al at 0.0 and 5.5 Å in γ-TiAl(110)"}, {"member": "Al at 0.0 and 5.7 Å in NiAl(100)", "note": "The clean slab may be a magnet, as its test with spin gave no usable energy.", "RPBE": 1.37, "BEEF-vdW": 1.37}, {"member": "Al at 0.0 and 5.8 Å in RuAl(100)", "note": "The state at 0.0 Å may be a magnet, as its test with spin gave no usable energy."}, {"member": "Co at 0.0 and 3.8 Å in CoSi₂(110)", "BEEF-vdW": 0.7}, {"member": "Co at 0.0 and 4.0 Å in Co(0001)", "BEEF-vdW": 0.2, "r²SCAN+rVV10": -0.04}, {"member": "Co at 0.1 and 4.3 Å in CoSi(100)", "note": "At 4.3 Å the guest lies 1.0 Å off the site, beside or over the vacancy, rather than in it. The clean slab may be a magnet, as its test with spin gave no usable energy.", "rev-vdW-DF2": 2.24, "RPBE": 2.44, "BEEF-vdW": 2.52, "r²SCAN+rVV10": 2.41}, {"member": "Co at 0.2 and 4.1 Å in CoAl(110)", "note": "The state at 4.1 Å may be a magnet, as its test with spin gave no usable energy.", "rev-vdW-DF2": 1.83, "RPBE": 2.05, "BEEF-vdW": 2.08, "r²SCAN+rVV10": 2.01}, {"member": "Co at 0.7 and 3.8 Å in CoSi₂(111)", "rev-vdW-DF2": 0.6, "RPBE": 0.8, "r²SCAN+rVV10": 0.4}, {"member": "Cu at 0.0 and 3.7 Å in Cu(110)", "note": "The state at 1.2 Å has a whole plane of the film shifted sideways by 0.3 Å, so its energy may depend on the slab's size. The state at 3.7 Å has a whole plane of the film shifted sideways by 0.4 Å, so its energy may depend on the slab's size."}, {"member": "Cu at 0.0 and 4.1 Å in Cu(111)"}, {"member": "Cu at 0.0 and 5.4 Å in Cu(100)"}, {"member": "Cu at 1.0 and 3.5 Å in θ-CuAl₂(001)"}, {"member": "Ir at 0.0 and 3.8 Å in Ir(100)", "note": "At 0.0 Å the guest lies 2.0 Å off the site, beside or over the vacancy, rather than in it. At 3.8 Å the guest lies 1.4 Å off the site, beside or over the vacancy, rather than in it."}, {"member": "Ir at 0.0 and 4.4 Å in Ir(111)", "note": "At 0.0 Å the guest lies 1.1 Å off the site, beside or over the vacancy, rather than in it. At 4.4 Å the guest lies 1.3 Å off the site, beside or over the vacancy, rather than in it.", "rev-vdW-DF2": 0.7}, {"member": "Ir at 0.0 and 4.6 Å in Ir(211)", "note": "At 0.0 Å the guest lies 1.8 Å off the site, beside or over the vacancy, rather than in it. At 4.6 Å the guest lies 1.2 Å off the site, beside or over the vacancy, rather than in it. The state at 2.2 Å isn't the lowest that was found."}, {"member": "Mo at 0.0 and 4.0 Å in Mo(321)"}, {"member": "Mo at 0.0 and 4.4 Å in Mo(110)"}, {"member": "Mo at 0.0 and 4.6 Å in Mo(100)", "note": "The state at 0.0 Å may be a magnet, as its test with spin gave no usable energy. The state at 1.4 Å has a whole plane of the film shifted sideways by 0.3 Å, so its energy may depend on the slab's size.", "RPBE": 1.47, "BEEF-vdW": 1.45, "r²SCAN+rVV10": 1.45}, {"member": "Mo at 0.0 and 5.2 Å in Mo(111)", "rev-vdW-DF2": 1.1, "RPBE": 1.35, "BEEF-vdW": 1.35, "r²SCAN+rVV10": 1.42}, {"member": "Mo at 0.1 and 4.6 Å in tetragonal MoSi₂(110)", "note": "At 0.1 Å the guest lies 0.9 Å off the site, beside or over the vacancy, rather than in it. At 4.6 Å the guest lies 1.3 Å off the site, beside or over the vacancy, rather than in it. The state at 2.3 Å isn't the lowest that was found. A structure with the guest over 2.4 Å from the site lies 0.45 eV lower, in rev-vdW-DF2 on the structures' mesh, and such structures weren't sought for themselves. The state at 4.6 Å isn't the lowest that was found. A structure with the guest over 2.4 Å from the site lies 0.50 eV lower, in rev-vdW-DF2 on the structures' mesh, and such structures weren't sought for themselves.", "rev-vdW-DF2": 4.1, "RPBE": 4.39, "BEEF-vdW": 4.52, "r²SCAN+rVV10": 4.75}, {"member": "Mo at 1.1 and 5.0 Å in tetragonal MoSi₂(112)", "note": "At 1.1 Å the guest lies 1.1 Å off the site, beside or over the vacancy, rather than in it. At 5.0 Å the guest lies 1.3 Å off the site, beside or over the vacancy, rather than in it. The state at 1.1 Å isn't the lowest that was found. A structure with one of the film's atoms moved by over 1.5 Å lies 0.57 eV lower, in rev-vdW-DF2 on the structures' mesh, and such structures weren't sought for themselves. The state at 3.1 Å has one of the film's atoms 1.3 Å off its site, so its energy includes that rearrangement. The state at 3.1 Å isn't the lowest that was found. A structure with the guest over 2.4 Å from the site lies 0.06 eV lower, in rev-vdW-DF2 on the structures' mesh, and such structures weren't sought for themselves. The state at 5.0 Å isn't the lowest that was found. A structure with the guest over 2.4 Å from the site lies 0.98 eV lower, in rev-vdW-DF2 on the structures' mesh, and such structures weren't sought for themselves.", "rev-vdW-DF2": 3.96, "RPBE": 4.22, "BEEF-vdW": 4.34, "r²SCAN+rVV10": 4.59}, {"member": "Mo at 1.2 and 4.6 Å in hexagonal MoSi₂(10-11)", "note": "At 1.2 Å the guest lies 2.3 Å off the site, beside or over the vacancy, rather than in it. At 4.6 Å the guest lies 1.3 Å off the site, beside or over the vacancy, rather than in it. The state at 1.2 Å has one of the film's atoms 1.3 Å off its site, so its energy includes that rearrangement. The state at 1.2 Å isn't the lowest that was found. A structure with the guest over 2.4 Å from the site lies 0.23 eV lower, in rev-vdW-DF2 on the structures' mesh, and such structures weren't sought for themselves. The state at 2.4 Å isn't the lowest that was found. A structure with the guest over 2.4 Å from the site lies 0.89 eV lower, in rev-vdW-DF2 on the structures' mesh, and such structures weren't sought for themselves. The state at 4.6 Å isn't the lowest that was found. A structure with the guest over 2.4 Å from the site lies 0.80 eV lower, in rev-vdW-DF2 on the structures' mesh, and such structures weren't sought for themselves.", "rev-vdW-DF2": 3.48, "RPBE": 3.73, "BEEF-vdW": 3.85, "r²SCAN+rVV10": 3.94}, {"member": "N at 0.0 and 4.3 Å in TiN(100)", "RPBE": 0.3}, {"member": "N at 0.0 and 4.8 Å in ε-TaN(10-11)", "rev-vdW-DF2": 1.0}, {"member": "Nb at 0.0 and 4.6 Å in Nb(110)", "note": "At 0.0 Å the guest lies 0.9 Å off the site, beside or over the vacancy, rather than in it."}, {"member": "Nb at 0.7 and 4.1 Å in NbSi₂(10-12)", "note": "At 0.7 Å the guest lies 1.2 Å off the site, beside or over the vacancy, rather than in it. At 4.1 Å the guest lies 1.3 Å off the site, beside or over the vacancy, rather than in it. The state at 0.7 Å isn't the lowest that was found. The state at 1.2 Å isn't the lowest that was found. A structure with the guest over 2.4 Å from the site lies 0.84 eV lower, in rev-vdW-DF2 on the structures' mesh, and such structures weren't sought for themselves. The state at 3.3 Å isn't the lowest that was found. A structure with the guest over 2.4 Å from the site lies 0.59 eV lower, in rev-vdW-DF2 on the structures' mesh, and such structures weren't sought for themselves. The state at 4.1 Å isn't the lowest that was found. A structure with the guest over 2.4 Å from the site lies 0.71 eV lower, in rev-vdW-DF2 on the structures' mesh, and such structures weren't sought for themselves.", "rev-vdW-DF2": 3.76, "RPBE": 3.99, "BEEF-vdW": 4.08, "r²SCAN+rVV10": 4.22}, {"member": "Ni at 0.0 and 4.0 Å in Ni(111)", "RPBE": -0.02, "BEEF-vdW": -0.06}, {"member": "Ni at 0.0 and 4.4 Å in δ-Ni₂Si(100)", "note": "The clean slab may be a magnet, as its test with spin gave no usable energy.", "rev-vdW-DF2": 1.54, "RPBE": 1.79, "BEEF-vdW": 1.81, "r²SCAN+rVV10": 1.7}, {"member": "Ni at 0.0 and 5.2 Å in Ni(100)", "RPBE": -0.06}, {"member": "Ni at 0.1 and 5.0 Å in NiSi(010)", "note": "The state at 3.3 Å isn't the lowest that was found. A structure with the guest over 2.4 Å from the site lies 0.41 eV lower, in rev-vdW-DF2 on the structures' mesh, and such structures weren't sought for themselves.", "rev-vdW-DF2": 1.78, "RPBE": 2.0, "BEEF-vdW": 1.95, "r²SCAN+rVV10": 2.0}, {"member": "Ni at 0.2 and 4.2 Å in NiAl(110)", "rev-vdW-DF2": 1.7, "RPBE": 1.96, "BEEF-vdW": 1.92, "r²SCAN+rVV10": 1.8}, {"member": "Ni at 0.3 and 4.0 Å in NiSi(111)", "rev-vdW-DF2": 1.45, "RPBE": 1.7, "BEEF-vdW": 1.66, "r²SCAN+rVV10": 1.63}, {"member": "Ni at 0.7 and 3.8 Å in NiSi₂(111)", "rev-vdW-DF2": 2.1, "RPBE": 2.27, "BEEF-vdW": 2.19, "r²SCAN+rVV10": 2.57}, {"member": "Ni at 1.4 and 4.3 Å in NiAl(100)", "note": "At 1.4 Å the guest lies 2.2 Å off the site, beside or over the vacancy, rather than in it. The clean slab may be a magnet, as its test with spin gave no usable energy.", "rev-vdW-DF2": 1.76, "RPBE": 2.01, "BEEF-vdW": 1.97, "r²SCAN+rVV10": 1.9}, {"member": "Pt at 0.0 and 4.6 Å in Pt(111)", "note": "At 0.0 Å the guest lies 1.8 Å off the site, beside or over the vacancy, rather than in it. At 4.6 Å the guest lies 1.8 Å off the site, beside or over the vacancy, rather than in it.", "rev-vdW-DF2": -0.9, "RPBE": -1.0, "BEEF-vdW": -0.9}, {"member": "Pt at 1.0 and 4.0 Å in PtSi(011)", "note": "At 4.0 Å the guest lies 0.9 Å off the site, beside or over the vacancy, rather than in it. The state at 1.0 Å has one of the film's atoms 1.3 Å off its site, so its energy includes that rearrangement.", "rev-vdW-DF2": 1.41, "RPBE": 1.65, "BEEF-vdW": 1.56, "r²SCAN+rVV10": 1.62}, {"member": "Rh at 0.0 and 3.7 Å in Rh(100)", "note": "At 0.0 Å the guest lies 1.9 Å off the site, beside or over the vacancy, rather than in it. At 3.7 Å the guest lies 1.2 Å off the site, beside or over the vacancy, rather than in it."}, {"member": "Rh at 0.0 and 4.3 Å in Rh(111)", "note": "At 0.0 Å the guest lies 1.2 Å off the site, beside or over the vacancy, rather than in it. At 4.3 Å the guest lies 1.1 Å off the site, beside or over the vacancy, rather than in it.", "RPBE": 0.3}, {"member": "Rh at 0.0 and 4.5 Å in Rh(211)", "note": "At 0.0 Å the guest lies 1.1 Å off the site, beside or over the vacancy, rather than in it. At 4.5 Å the guest lies 1.1 Å off the site, beside or over the vacancy, rather than in it. The state at 0.7 Å isn't the lowest that was found. A structure with one of the film's atoms moved by over 1.5 Å lies 0.44 eV lower, in rev-vdW-DF2 on the structures' mesh, and such structures weren't sought for themselves."}, {"member": "Rh at 0.0 and 5.2 Å in Rh(110)", "note": "At 0.0 Å the guest lies 1.0 Å off the site, beside or over the vacancy, rather than in it. At 5.2 Å the guest lies 1.0 Å off the site, beside or over the vacancy, rather than in it.", "rev-vdW-DF2": -0.07, "RPBE": 0.02, "BEEF-vdW": 0.05, "r²SCAN+rVV10": -0.08}, {"member": "Rh at 0.2 and 4.3 Å in RhAl(110)", "rev-vdW-DF2": 3.4, "RPBE": 3.63, "BEEF-vdW": 3.7, "r²SCAN+rVV10": 3.83}, {"member": "Rh at 0.5 and 3.3 Å in MnP-type RhSi(011)", "note": "At 0.5 Å the guest lies 2.0 Å off the site, beside or over the vacancy, rather than in it. At 3.3 Å the guest lies 1.5 Å off the site, beside or over the vacancy, rather than in it.", "rev-vdW-DF2": 2.37, "RPBE": 2.63, "BEEF-vdW": 2.66, "r²SCAN+rVV10": 2.69}, {"member": "Ru at 0.0 and 3.9 Å in Ru(10-15)", "r²SCAN+rVV10": 1.0}, {"member": "Ru at 0.0 and 4.2 Å in Ru(0001)"}, {"member": "Ru at 0.0 and 4.2 Å in RuAl(110)", "note": "At 0.0 Å the guest lies 1.3 Å off the site, beside or over the vacancy, rather than in it. At 4.2 Å the guest lies 1.0 Å off the site, beside or over the vacancy, rather than in it.", "rev-vdW-DF2": 1.1, "RPBE": 1.34, "BEEF-vdW": 1.43, "r²SCAN+rVV10": 1.33}, {"member": "Ru at 0.0 and 4.4 Å in Ru(10-11)", "note": "The state at 2.3 Å has one of the film's atoms 1.3 Å off its site, so its energy includes that rearrangement."}, {"member": "Ru at 0.0 and 4.6 Å in Ru(10-10)"}, {"member": "Ru at 0.2 and 4.2 Å in CsCl-type RuSi(110)", "note": "At 0.2 Å the guest lies 2.0 Å off the site, beside or over the vacancy, rather than in it. At 4.2 Å the guest lies 1.9 Å off the site, beside or over the vacancy, rather than in it.", "rev-vdW-DF2": 2.68, "RPBE": 2.91, "BEEF-vdW": 3.06, "r²SCAN+rVV10": 3.26}, {"member": "Ru at 1.3 and 4.3 Å in RuAl(100)", "note": "At 1.3 Å the guest lies 0.9 Å off the site, beside or over the vacancy, rather than in it. At 4.3 Å the guest lies 1.0 Å off the site, beside or over the vacancy, rather than in it.", "RPBE": 1.39, "BEEF-vdW": 1.49, "r²SCAN+rVV10": 1.37}, {"member": "Sc at 0.0 and 4.8 Å in ScSi(010)", "note": "At 0.0 Å the guest lies 1.5 Å off the site, beside or over the vacancy, rather than in it. At 4.8 Å the guest lies 1.6 Å off the site, beside or over the vacancy, rather than in it. The state at 2.6 Å isn't the lowest that was found. The state at 4.8 Å may be a magnet, as its test with spin gave no usable energy.", "rev-vdW-DF2": 2.96, "RPBE": 3.17, "BEEF-vdW": 3.15, "r²SCAN+rVV10": 3.31}, {"member": "Sc at 0.2 and 4.9 Å in Al₃Sc(111)", "note": "At 0.2 Å the guest lies 1.7 Å off the site, beside or over the vacancy, rather than in it. At 4.9 Å the guest lies 1.7 Å off the site, beside or over the vacancy, rather than in it. The state at 0.2 Å isn't the lowest that was found. A structure with one of the film's atoms moved by over 1.5 Å lies 0.59 eV lower, in rev-vdW-DF2 on the structures' mesh, and such structures weren't sought for themselves.", "rev-vdW-DF2": 2.72, "RPBE": 2.87, "BEEF-vdW": 3.0, "r²SCAN+rVV10": 3.12}, {"member": "Si at 0.0 and 3.8 Å in CoSi₂(110)"}, {"member": "Si at 0.0 and 4.1 Å in NbSi₂(10-12)", "note": "At 0.0 Å the guest lies 0.9 Å off the site, beside or over the vacancy, rather than in it.", "BEEF-vdW": 0.8}, {"member": "Si at 0.0 and 4.2 Å in CsCl-type RuSi(110)"}, {"member": "Si at 0.0 and 4.2 Å in MnP-type RhSi(011)"}, {"member": "Si at 0.0 and 4.2 Å in TaSi₂(10-12)"}, {"member": "Si at 0.0 and 4.4 Å in C54-TiSi₂(111)"}, {"member": "Si at 0.0 and 4.4 Å in CoSi(100)", "note": "The clean slab may be a magnet, as its test with spin gave no usable energy."}, {"member": "Si at 0.0 and 4.4 Å in tetragonal MoSi₂(112)", "note": "At 0.0 Å the guest lies 1.6 Å off the site, beside or over the vacancy, rather than in it.", "rev-vdW-DF2": 0.7}, {"member": "Si at 0.0 and 4.4 Å in tetragonal WSi₂(112)", "note": "At 0.0 Å the guest lies 1.5 Å off the site, beside or over the vacancy, rather than in it."}, {"member": "Si at 0.0 and 4.5 Å in hexagonal MoSi₂(10-11)", "note": "At 0.0 Å the guest lies 1.2 Å off the site, beside or over the vacancy, rather than in it. The state at 0.0 Å isn't the lowest that was found. A structure with one of the film's atoms moved by over 1.5 Å lies 0.10 eV lower, in rev-vdW-DF2 on the structures' mesh, and such structures weren't sought for themselves.", "r²SCAN+rVV10": 0.5}, {"member": "Si at 0.0 and 4.5 Å in tetragonal MoSi₂(110)", "note": "At 0.0 Å the guest lies 1.6 Å off the site, beside or over the vacancy, rather than in it.", "BEEF-vdW": 0.8}, {"member": "Si at 0.0 and 4.6 Å in C54-TiSi₂(131)", "note": "At 0.0 Å the guest lies 1.4 Å off the site, beside or over the vacancy, rather than in it. The state at 0.5 Å has one of the film's atoms 1.5 Å off its site, so its energy includes that rearrangement."}, {"member": "Si at 0.0 and 4.6 Å in NiSi₂(111)"}, {"member": "Si at 0.0 and 4.9 Å in NiSi(111)"}, {"member": "Si at 0.0 and 5.0 Å in NiSi(010)", "note": "The state at 0.0 Å may be a magnet, as its test with spin gave no usable energy.", "r²SCAN+rVV10": 0.2}, {"member": "Si at 0.0 and 5.0 Å in TiSi(210)"}, {"member": "Si at 0.0 and 5.1 Å in PtSi(011)", "r²SCAN+rVV10": 0.4}, {"member": "Si at 0.0 and 5.1 Å in Ti₅Si₃(0001)", "rev-vdW-DF2": 0.1, "RPBE": 0.4}, {"member": "Si at 0.0 and 5.4 Å in C49-TiSi₂(021)"}, {"member": "Si at 0.0 and 5.6 Å in ZrSi₂(021)"}, {"member": "Si at 0.0 and 6.1 Å in CoSi₂(111)", "note": "The state at 4.5 Å has a whole plane of the film shifted sideways by 0.3 Å, so its energy may depend on the slab's size. The state at 6.1 Å has a whole plane of the film shifted sideways by 0.3 Å, so its energy may depend on the slab's size."}, {"member": "Si at 0.4 and 5.4 Å in ScSi(010)", "note": "The state at 0.4 Å may be a magnet, as its test with spin gave no usable energy. The state at 2.1 Å may be a magnet, as its test with spin gave no usable energy. The state at 5.4 Å may be a magnet, as its test with spin gave no usable energy.", "rev-vdW-DF2": -0.09, "BEEF-vdW": 0.06, "r²SCAN+rVV10": -0.04}, {"member": "Si at 0.6 and 3.5 Å in δ-Ni₂Si(100)", "note": "The clean slab may be a magnet, as its test with spin gave no usable energy."}, {"member": "Ta at 0.0 and 4.6 Å in Ta(110)", "note": "At 0.0 Å the guest lies 0.9 Å off the site, beside or over the vacancy, rather than in it. The state at 2.2 Å has one of the film's atoms 1.2 Å off its site, so its energy includes that rearrangement."}, {"member": "Ta at 0.6 and 3.7 Å in ε-TaN(10-11)", "note": "At 0.6 Å the guest lies 1.1 Å off the site, beside or over the vacancy, rather than in it. At 3.7 Å the guest lies 1.4 Å off the site, beside or over the vacancy, rather than in it.", "rev-vdW-DF2": 3.56, "RPBE": 3.35, "BEEF-vdW": 3.37, "r²SCAN+rVV10": 3.83}, {"member": "Ta at 0.8 and 4.2 Å in TaSi₂(10-12)", "note": "At 0.8 Å the guest lies 1.1 Å off the site, beside or over the vacancy, rather than in it. At 4.2 Å the guest lies 1.3 Å off the site, beside or over the vacancy, rather than in it. The state at 0.8 Å has one of the film's atoms 1.3 Å off its site, so its energy includes that rearrangement. The state at 0.8 Å isn't the lowest that was found. A structure with the guest over 2.4 Å from the site lies 0.82 eV lower, in rev-vdW-DF2 on the structures' mesh, and such structures weren't sought for themselves. The state at 1.2 Å isn't the lowest that was found. A structure with the guest over 2.4 Å from the site lies 1.10 eV lower, in rev-vdW-DF2 on the structures' mesh, and such structures weren't sought for themselves. The state at 3.3 Å isn't the lowest that was found. A structure with the guest over 2.4 Å from the site lies 0.49 eV lower, in rev-vdW-DF2 on the structures' mesh, and such structures weren't sought for themselves. The state at 4.2 Å isn't the lowest that was found. A structure with the guest over 2.4 Å from the site lies 0.66 eV lower, in rev-vdW-DF2 on the structures' mesh, and such structures weren't sought for themselves.", "rev-vdW-DF2": 3.61, "RPBE": 3.84, "BEEF-vdW": 3.94, "r²SCAN+rVV10": 4.08}, {"member": "Ta at 1.3 and 4.0 Å in Al₃Ta(110)", "note": "At 1.3 Å the guest lies 1.6 Å off the site, beside or over the vacancy, rather than in it. At 4.0 Å the guest lies 1.6 Å off the site, beside or over the vacancy, rather than in it.", "rev-vdW-DF2": 2.02, "RPBE": 2.3, "BEEF-vdW": 2.39, "r²SCAN+rVV10": 2.6}, {"member": "Ti at 0.0 and 4.5 Å in Ti(0001)", "note": "The clean slab is 0.02 eV lower with spin in rev-vdW-DF2, with a moment of 5.1 μB. Every method's energy includes that gain, and the structure wasn't relaxed with it."}, {"member": "Ti at 0.0 and 4.6 Å in C54-TiSi₂(131)", "note": "At 0.0 Å the guest lies 1.1 Å off the site, beside or over the vacancy, rather than in it. At 4.6 Å the guest lies 1.4 Å off the site, beside or over the vacancy, rather than in it. The state at 0.0 Å isn't the lowest that was found. A structure with the guest over 2.4 Å from the site lies 0.33 eV lower, in rev-vdW-DF2 on the structures' mesh, and such structures weren't sought for themselves. The state at 0.6 Å isn't the lowest that was found. The state at 2.8 Å has one of the film's atoms 1.4 Å off its site, so its energy includes that rearrangement. The state at 2.8 Å isn't the lowest that was found. A structure with the guest over 2.4 Å from the site lies 0.32 eV lower, in rev-vdW-DF2 on the structures' mesh, and such structures weren't sought for themselves. The state at 4.6 Å isn't the lowest that was found. A structure with the guest over 2.4 Å from the site lies 0.64 eV lower, in rev-vdW-DF2 on the structures' mesh, and such structures weren't sought for themselves.", "rev-vdW-DF2": 3.55, "RPBE": 3.72, "BEEF-vdW": 3.81, "r²SCAN+rVV10": 3.94}, {"member": "Ti at 0.2 and 4.2 Å in TiN(100)", "note": "At 0.2 Å the guest lies 0.8 Å off the site, beside or over the vacancy, rather than in it. At 4.2 Å the guest lies 0.9 Å off the site, beside or over the vacancy, rather than in it. The state at 0.2 Å may be a magnet, as its test with spin gave no usable energy. The state at 2.2 Å may be a magnet, as its test with spin gave no usable energy. The state at 4.2 Å may be a magnet, as its test with spin gave no usable energy.", "rev-vdW-DF2": 3.14, "RPBE": 2.99, "BEEF-vdW": 2.98, "r²SCAN+rVV10": 3.39}, {"member": "Ti at 0.2 and 5.1 Å in Ti₅Si₃(0001)", "note": "At 0.2 Å the guest lies 2.0 Å off the site, beside or over the vacancy, rather than in it. At 5.1 Å the guest lies 2.0 Å off the site, beside or over the vacancy, rather than in it.", "rev-vdW-DF2": 1.96, "RPBE": 2.27, "BEEF-vdW": 2.32, "r²SCAN+rVV10": 2.32}, {"member": "Ti at 0.4 and 5.1 Å in TiSi(210)", "note": "At 0.4 Å the guest lies 1.3 Å off the site, beside or over the vacancy, rather than in it. At 5.1 Å the guest lies 1.7 Å off the site, beside or over the vacancy, rather than in it. The state at 3.1 Å isn't the lowest that was found. A structure with the guest over 2.4 Å from the site lies 0.83 eV lower, in rev-vdW-DF2 on the structures' mesh, and such structures weren't sought for themselves.", "rev-vdW-DF2": 2.67, "RPBE": 2.91, "BEEF-vdW": 2.94, "r²SCAN+rVV10": 3.07}, {"member": "Ti at 1.0 and 4.5 Å in C49-TiSi₂(021)", "note": "At 1.0 Å the guest lies 1.0 Å off the site, beside or over the vacancy, rather than in it. At 4.5 Å the guest lies 1.9 Å off the site, beside or over the vacancy, rather than in it. The state at 1.0 Å has one of the film's atoms 1.2 Å off its site, so its energy includes that rearrangement. The state at 1.0 Å isn't the lowest that was found. A structure with one of the film's atoms moved by over 1.5 Å lies 0.30 eV lower, in rev-vdW-DF2 on the structures' mesh, and such structures weren't sought for themselves. The state at 1.3 Å has one of the film's atoms 1.4 Å off its site, so its energy includes that rearrangement. The state at 1.3 Å isn't the lowest that was found. A structure with one of the film's atoms moved by over 1.5 Å lies 0.15 eV lower, in rev-vdW-DF2 on the structures' mesh, and such structures weren't sought for themselves. The state at 4.2 Å isn't the lowest that was found. A structure with one of the film's atoms moved by over 1.5 Å lies 0.19 eV lower, in rev-vdW-DF2 on the structures' mesh, and such structures weren't sought for themselves. The state at 4.5 Å has one of the film's atoms 1.3 Å off its site, so its energy includes that rearrangement.", "rev-vdW-DF2": 3.03, "RPBE": 3.18, "BEEF-vdW": 3.3, "r²SCAN+rVV10": 3.36}, {"member": "Ti at 1.0 and 4.7 Å in C54-TiSi₂(111)", "note": "At 1.0 Å the guest lies 1.0 Å off the site, beside or over the vacancy, rather than in it. At 4.7 Å the guest lies 1.1 Å off the site, beside or over the vacancy, rather than in it. The state at 1.0 Å has one of the film's atoms 1.5 Å off its site, so its energy includes that rearrangement. The state at 1.8 Å has one of the film's atoms 1.3 Å off its site, so its energy includes that rearrangement. The state at 1.8 Å isn't the lowest that was found. A structure with the guest over 2.4 Å from the site lies 0.56 eV lower, in rev-vdW-DF2 on the structures' mesh, and such structures weren't sought for themselves. The state at 4.7 Å isn't the lowest that was found. A structure with the guest over 2.4 Å from the site lies 0.47 eV lower, in rev-vdW-DF2 on the structures' mesh, and such structures weren't sought for themselves.", "rev-vdW-DF2": 3.68, "RPBE": 3.85, "BEEF-vdW": 3.93, "r²SCAN+rVV10": 4.08}, {"member": "Ti at 1.3 and 4.0 Å in Al₃Ti(110)", "note": "At 1.3 Å the guest lies 1.6 Å off the site, beside or over the vacancy, rather than in it. At 4.0 Å the guest lies 1.7 Å off the site, beside or over the vacancy, rather than in it. The state at 1.3 Å isn't the lowest that was found. A structure with one of the film's atoms moved by over 1.5 Å lies 0.52 eV lower, in rev-vdW-DF2 on the structures' mesh, and such structures weren't sought for themselves.", "rev-vdW-DF2": 2.04, "RPBE": 2.33, "BEEF-vdW": 2.4, "r²SCAN+rVV10": 2.51}, {"member": "Ti at 1.3 and 4.2 Å in γ-TiAl(110)", "note": "The state at 1.3 Å isn't the lowest that was found. A structure with one of the film's atoms moved by over 1.5 Å lies 0.04 eV lower, in rev-vdW-DF2 on the structures' mesh, and such structures weren't sought for themselves."}, {"member": "W at 0.0 and 4.4 Å in W(110)", "note": "At 4.4 Å the guest lies 0.8 Å off the site, beside or over the vacancy, rather than in it.", "rev-vdW-DF2": 1.47, "RPBE": 1.72, "BEEF-vdW": 1.77, "r²SCAN+rVV10": 1.85}, {"member": "W at 0.0 and 4.6 Å in W(100)", "note": "At 0.0 Å the guest lies 0.8 Å off the site, beside or over the vacancy, rather than in it. At 4.6 Å the guest lies 0.9 Å off the site, beside or over the vacancy, rather than in it.", "rev-vdW-DF2": 1.91, "RPBE": 2.11, "BEEF-vdW": 2.18, "r²SCAN+rVV10": 2.23}, {"member": "W at 1.2 and 5.1 Å in tetragonal WSi₂(112)", "note": "At 1.2 Å the guest lies 1.2 Å off the site, beside or over the vacancy, rather than in it. At 5.1 Å the guest lies 1.3 Å off the site, beside or over the vacancy, rather than in it. The state at 1.2 Å isn't the lowest that was found. A structure with one of the film's atoms moved by over 1.5 Å lies 0.57 eV lower, in rev-vdW-DF2 on the structures' mesh, and such structures weren't sought for themselves. The state at 3.1 Å has one of the film's atoms 1.4 Å off its site, so its energy includes that rearrangement. The state at 3.1 Å isn't the lowest that was found. A structure with the guest over 2.4 Å from the site lies 0.05 eV lower, in rev-vdW-DF2 on the structures' mesh, and such structures weren't sought for themselves.", "rev-vdW-DF2": 3.34, "RPBE": 3.59, "BEEF-vdW": 3.71, "r²SCAN+rVV10": 3.9}, {"member": "Zr at 1.1 and 4.6 Å in ZrSi₂(021)", "note": "At 1.1 Å the guest lies 2.1 Å off the site, beside or over the vacancy, rather than in it. At 4.6 Å the guest lies 1.2 Å off the site, beside or over the vacancy, rather than in it. The state at 1.1 Å isn't the lowest that was found. A structure with one of the film's atoms moved by over 1.5 Å lies 1.50 eV lower, in rev-vdW-DF2 on the structures' mesh, and such structures weren't sought for themselves. The state at 4.3 Å isn't the lowest that was found. A structure with one of the film's atoms moved by over 1.5 Å lies 0.12 eV lower, in rev-vdW-DF2 on the structures' mesh, and such structures weren't sought for themselves. The state at 4.6 Å has one of the film's atoms 1.3 Å off its site, so its energy includes that rearrangement. The state at 4.6 Å isn't the lowest that was found. A structure with the guest over 2.4 Å from the site lies 0.49 eV lower, in rev-vdW-DF2 on the structures' mesh, and such structures weren't sought for themselves.", "rev-vdW-DF2": 4.46, "RPBE": 4.53, "BEEF-vdW": 4.63, "r²SCAN+rVV10": 4.84}]}, {"quantity": "the energy at the outer site over that at the inner, in eV", "methods_and_checks": ["Plane-wave PAW DFT in VASP 6.6.1, with its usual datasets at 450 eV. rev-vdW-DF2 made the structures, from the proposals of the learned potential PET-MAD. RPBE, BEEF-vdW and r²SCAN+rVV10 are single points on those, with all lengths scaled to each one's own lattice. The face is an ideal one, in a small cell with no other defect, and energies are electronic unless they say otherwise. The outer site is that element's outermost, and the inner one the deepest that was calculated on the same sublattice, each with its depth under the face's outermost atoms. B, C, N, O, P, S, the halogens, Ga, As, In and Sb are counted from their hydrides less H2, H from H2, Mn from its free atom, and the rest from their solids. Our check against measurements, mostly quoted ones, had only lone atoms in pure metals, with no halogen and only two on a lattice site. It added the interstitials' zero-point energies. For the deepest H's energy against the enthalpy of solution in the bulk, in 14 cases (H), rev-vdW-DF2 was off by a mean 0.11 eV (24% of their mean size), and by 21% in the changes between them, which met our mark. The first figure is 42% in RPBE, 52% in BEEF-vdW and 23% in r²SCAN+rVV10. For the face's state against the deepest, beside the enthalpy of segregation, in 15 cases (C, S, Si and H), rev-vdW-DF2 was off by a mean 0.29 eV (23% of their mean size), and by 56% in the changes between them, which missed our mark. The first figure is 25% in RPBE, 25% in BEEF-vdW and 30% in r²SCAN+rVV10. Those on a lattice site were off by 0.70 eV (50%) and 0.75 eV (79%), against measurements that we had marked beforehand as weak."], "members": [{"member": "Al at 0.0 and 4.1 Å in CoAl(110)"}, {"member": "Al at 0.0 and 4.2 Å in NiAl(110)", "rev-vdW-DF2": 0.05, "RPBE": -0.04, "BEEF-vdW": -0.05, "r²SCAN+rVV10": -0.04}, {"member": "Al at 0.0 and 4.2 Å in RuAl(110)", "rev-vdW-DF2": -0.5, "RPBE": -0.6}, {"member": "Al at 0.0 and 4.3 Å in RhAl(110)"}, {"member": "Al at 0.0 and 4.7 Å in Al(111)", "note": "At 0.0 Å the guest lies 2.0 Å off the site, beside or over the vacancy, rather than in it. At 4.7 Å the guest lies 1.9 Å off the site, beside or over the vacancy, rather than in it. The state at 2.4 Å has a whole plane of the film shifted sideways by 0.3 Å, so its energy may depend on the slab's size. The state at 2.4 Å isn't the lowest that was found. A structure with one of the film's atoms moved by over 1.5 Å lies 0.16 eV lower, in rev-vdW-DF2 on the structures' mesh, and such structures weren't sought for themselves.", "RPBE": -0.18}, {"member": "Al at 0.0 and 4.7 Å in θ-CuAl₂(001)", "note": "At 0.0 Å the guest lies 0.9 Å off the site, beside or over the vacancy, rather than in it. At 4.7 Å the guest lies 1.2 Å off the site, beside or over the vacancy, rather than in it. The state at 2.3 Å isn't the lowest that was found. A structure with one of the film's atoms moved by over 1.5 Å lies 0.54 eV lower, in rev-vdW-DF2 on the structures' mesh, and such structures weren't sought for themselves. The state at 4.7 Å may be a magnet, as its test with spin gave no usable energy."}, {"member": "Al at 0.0 and 4.9 Å in Al₃Sc(111)", "note": "At 0.0 Å the guest lies 0.9 Å off the site, beside or over the vacancy, rather than in it."}, {"member": "Al at 0.0 and 5.3 Å in Al₃Ta(110)"}, {"member": "Al at 0.0 and 5.4 Å in Al₃Ti(110)"}, {"member": "Al at 0.0 and 5.5 Å in γ-TiAl(110)", "RPBE": -0.66}, {"member": "Al at 0.0 and 5.7 Å in NiAl(100)", "note": "The clean slab may be a magnet, as its test with spin gave no usable energy.", "BEEF-vdW": -1.17}, {"member": "Al at 0.0 and 5.8 Å in RuAl(100)", "note": "The state at 0.0 Å may be a magnet, as its test with spin gave no usable energy.", "rev-vdW-DF2": -1.55, "RPBE": -1.63, "BEEF-vdW": -1.65, "r²SCAN+rVV10": -1.73}, {"member": "Co at 0.0 and 3.8 Å in CoSi₂(110)", "RPBE": -0.18, "r²SCAN+rVV10": -0.3}, {"member": "Co at 0.0 and 4.0 Å in Co(0001)", "r²SCAN+rVV10": -0.53}, {"member": "Co at 0.1 and 4.3 Å in CoSi(100)", "note": "At 4.3 Å the guest lies 1.0 Å off the site, beside or over the vacancy, rather than in it. The clean slab may be a magnet, as its test with spin gave no usable energy.", "rev-vdW-DF2": -1.99, "RPBE": -1.87, "BEEF-vdW": -2.02, "r²SCAN+rVV10": -2.29}, {"member": "Co at 0.2 and 4.1 Å in CoAl(110)", "note": "The state at 4.1 Å may be a magnet, as its test with spin gave no usable energy.", "rev-vdW-DF2": -1.39, "BEEF-vdW": -1.34, "r²SCAN+rVV10": -1.65}, {"member": "Co at 0.7 and 3.8 Å in CoSi₂(111)", "r²SCAN+rVV10": -0.3}, {"member": "Cu at 0.0 and 3.7 Å in Cu(110)", "note": "The state at 1.2 Å has a whole plane of the film shifted sideways by 0.3 Å, so its energy may depend on the slab's size. The state at 3.7 Å has a whole plane of the film shifted sideways by 0.4 Å, so its energy may depend on the slab's size.", "BEEF-vdW": -0.66}, {"member": "Cu at 0.0 and 4.1 Å in Cu(111)"}, {"member": "Cu at 0.0 and 5.4 Å in Cu(100)", "rev-vdW-DF2": -0.57, "r²SCAN+rVV10": -0.66}, {"member": "Cu at 1.0 and 3.5 Å in θ-CuAl₂(001)", "RPBE": -0.4}, {"member": "Ir at 0.0 and 3.8 Å in Ir(100)", "note": "At 0.0 Å the guest lies 2.0 Å off the site, beside or over the vacancy, rather than in it. At 3.8 Å the guest lies 1.4 Å off the site, beside or over the vacancy, rather than in it.", "rev-vdW-DF2": -1.94, "RPBE": -1.81, "BEEF-vdW": -1.85, "r²SCAN+rVV10": -2.07}, {"member": "Ir at 0.0 and 4.4 Å in Ir(111)", "note": "At 0.0 Å the guest lies 1.1 Å off the site, beside or over the vacancy, rather than in it. At 4.4 Å the guest lies 1.3 Å off the site, beside or over the vacancy, rather than in it.", "RPBE": -0.57}, {"member": "Ir at 0.0 and 4.6 Å in Ir(211)", "note": "At 0.0 Å the guest lies 1.8 Å off the site, beside or over the vacancy, rather than in it. At 4.6 Å the guest lies 1.2 Å off the site, beside or over the vacancy, rather than in it. The state at 2.2 Å isn't the lowest that was found.", "rev-vdW-DF2": -2.09, "RPBE": -1.89, "BEEF-vdW": -1.97, "r²SCAN+rVV10": -2.16}, {"member": "Mo at 0.0 and 4.0 Å in Mo(321)", "rev-vdW-DF2": -2.44, "RPBE": -2.46, "BEEF-vdW": -2.52, "r²SCAN+rVV10": -2.77}, {"member": "Mo at 0.0 and 4.4 Å in Mo(110)", "BEEF-vdW": -1.35, "r²SCAN+rVV10": -1.47}, {"member": "Mo at 0.0 and 4.6 Å in Mo(100)", "note": "The state at 0.0 Å may be a magnet, as its test with spin gave no usable energy. The state at 1.4 Å has a whole plane of the film shifted sideways by 0.3 Å, so its energy may depend on the slab's size.", "rev-vdW-DF2": -2.79, "RPBE": -2.79, "BEEF-vdW": -2.82, "r²SCAN+rVV10": -3.04}, {"member": "Mo at 0.0 and 5.2 Å in Mo(111)", "rev-vdW-DF2": -2.35, "RPBE": -2.29, "BEEF-vdW": -2.37, "r²SCAN+rVV10": -2.68}, {"member": "Mo at 0.1 and 4.6 Å in tetragonal MoSi₂(110)", "note": "At 0.1 Å the guest lies 0.9 Å off the site, beside or over the vacancy, rather than in it. At 4.6 Å the guest lies 1.3 Å off the site, beside or over the vacancy, rather than in it. The state at 2.3 Å isn't the lowest that was found. A structure with the guest over 2.4 Å from the site lies 0.45 eV lower, in rev-vdW-DF2 on the structures' mesh, and such structures weren't sought for themselves. The state at 4.6 Å isn't the lowest that was found. A structure with the guest over 2.4 Å from the site lies 0.50 eV lower, in rev-vdW-DF2 on the structures' mesh, and such structures weren't sought for themselves.", "rev-vdW-DF2": -2.83, "RPBE": -2.72, "BEEF-vdW": -2.9, "r²SCAN+rVV10": -3.09}, {"member": "Mo at 1.1 and 5.0 Å in tetragonal MoSi₂(112)", "note": "At 1.1 Å the guest lies 1.1 Å off the site, beside or over the vacancy, rather than in it. At 5.0 Å the guest lies 1.3 Å off the site, beside or over the vacancy, rather than in it. The state at 1.1 Å isn't the lowest that was found. A structure with one of the film's atoms moved by over 1.5 Å lies 0.57 eV lower, in rev-vdW-DF2 on the structures' mesh, and such structures weren't sought for themselves. The state at 3.1 Å has one of the film's atoms 1.3 Å off its site, so its energy includes that rearrangement. The state at 3.1 Å isn't the lowest that was found. A structure with the guest over 2.4 Å from the site lies 0.06 eV lower, in rev-vdW-DF2 on the structures' mesh, and such structures weren't sought for themselves. The state at 5.0 Å isn't the lowest that was found. A structure with the guest over 2.4 Å from the site lies 0.98 eV lower, in rev-vdW-DF2 on the structures' mesh, and such structures weren't sought for themselves.", "rev-vdW-DF2": -1.1}, {"member": "Mo at 1.2 and 4.6 Å in hexagonal MoSi₂(10-11)", "note": "At 1.2 Å the guest lies 2.3 Å off the site, beside or over the vacancy, rather than in it. At 4.6 Å the guest lies 1.3 Å off the site, beside or over the vacancy, rather than in it. The state at 1.2 Å has one of the film's atoms 1.3 Å off its site, so its energy includes that rearrangement. The state at 1.2 Å isn't the lowest that was found. A structure with the guest over 2.4 Å from the site lies 0.23 eV lower, in rev-vdW-DF2 on the structures' mesh, and such structures weren't sought for themselves. The state at 2.4 Å isn't the lowest that was found. A structure with the guest over 2.4 Å from the site lies 0.89 eV lower, in rev-vdW-DF2 on the structures' mesh, and such structures weren't sought for themselves. The state at 4.6 Å isn't the lowest that was found. A structure with the guest over 2.4 Å from the site lies 0.80 eV lower, in rev-vdW-DF2 on the structures' mesh, and such structures weren't sought for themselves.", "rev-vdW-DF2": -1.75, "RPBE": -1.72, "BEEF-vdW": -1.81, "r²SCAN+rVV10": -2.03}, {"member": "N at 0.0 and 4.3 Å in TiN(100)", "rev-vdW-DF2": 0.02, "RPBE": 0.1, "r²SCAN+rVV10": -0.05}, {"member": "N at 0.0 and 4.8 Å in ε-TaN(10-11)"}, {"member": "Nb at 0.0 and 4.6 Å in Nb(110)", "note": "At 0.0 Å the guest lies 0.9 Å off the site, beside or over the vacancy, rather than in it.", "rev-vdW-DF2": -0.66, "BEEF-vdW": -0.8}, {"member": "Nb at 0.7 and 4.1 Å in NbSi₂(10-12)", "note": "At 0.7 Å the guest lies 1.2 Å off the site, beside or over the vacancy, rather than in it. At 4.1 Å the guest lies 1.3 Å off the site, beside or over the vacancy, rather than in it. The state at 0.7 Å isn't the lowest that was found. The state at 1.2 Å isn't the lowest that was found. A structure with the guest over 2.4 Å from the site lies 0.84 eV lower, in rev-vdW-DF2 on the structures' mesh, and such structures weren't sought for themselves. The state at 3.3 Å isn't the lowest that was found. A structure with the guest over 2.4 Å from the site lies 0.59 eV lower, in rev-vdW-DF2 on the structures' mesh, and such structures weren't sought for themselves. The state at 4.1 Å isn't the lowest that was found. A structure with the guest over 2.4 Å from the site lies 0.71 eV lower, in rev-vdW-DF2 on the structures' mesh, and such structures weren't sought for themselves.", "rev-vdW-DF2": -1.56, "RPBE": -1.6, "BEEF-vdW": -1.76, "r²SCAN+rVV10": -1.82}, {"member": "Ni at 0.0 and 4.0 Å in Ni(111)"}, {"member": "Ni at 0.0 and 4.4 Å in δ-Ni₂Si(100)", "note": "The clean slab may be a magnet, as its test with spin gave no usable energy.", "rev-vdW-DF2": -1.82, "RPBE": -1.72, "BEEF-vdW": -1.73, "r²SCAN+rVV10": -2.04}, {"member": "Ni at 0.0 and 5.2 Å in Ni(100)", "RPBE": -0.96, "r²SCAN+rVV10": -0.95}, {"member": "Ni at 0.1 and 5.0 Å in NiSi(010)", "note": "The state at 3.3 Å isn't the lowest that was found. A structure with the guest over 2.4 Å from the site lies 0.41 eV lower, in rev-vdW-DF2 on the structures' mesh, and such structures weren't sought for themselves.", "RPBE": -1.25, "BEEF-vdW": -1.3, "r²SCAN+rVV10": -1.43}, {"member": "Ni at 0.2 and 4.2 Å in NiAl(110)"}, {"member": "Ni at 0.3 and 4.0 Å in NiSi(111)", "RPBE": -0.5}, {"member": "Ni at 0.7 and 3.8 Å in NiSi₂(111)"}, {"member": "Ni at 1.4 and 4.3 Å in NiAl(100)", "note": "At 1.4 Å the guest lies 2.2 Å off the site, beside or over the vacancy, rather than in it. The clean slab may be a magnet, as its test with spin gave no usable energy.", "rev-vdW-DF2": -1.71, "RPBE": -1.77, "BEEF-vdW": -1.67, "r²SCAN+rVV10": -1.83}, {"member": "Pt at 0.0 and 4.6 Å in Pt(111)", "note": "At 0.0 Å the guest lies 1.8 Å off the site, beside or over the vacancy, rather than in it. At 4.6 Å the guest lies 1.8 Å off the site, beside or over the vacancy, rather than in it.", "RPBE": 0.03, "r²SCAN+rVV10": 0.02}, {"member": "Pt at 1.0 and 4.0 Å in PtSi(011)", "note": "At 4.0 Å the guest lies 0.9 Å off the site, beside or over the vacancy, rather than in it. The state at 1.0 Å has one of the film's atoms 1.3 Å off its site, so its energy includes that rearrangement."}, {"member": "Rh at 0.0 and 3.7 Å in Rh(100)", "note": "At 0.0 Å the guest lies 1.9 Å off the site, beside or over the vacancy, rather than in it. At 3.7 Å the guest lies 1.2 Å off the site, beside or over the vacancy, rather than in it.", "rev-vdW-DF2": -1.35, "r²SCAN+rVV10": -1.49}, {"member": "Rh at 0.0 and 4.3 Å in Rh(111)", "note": "At 0.0 Å the guest lies 1.2 Å off the site, beside or over the vacancy, rather than in it. At 4.3 Å the guest lies 1.1 Å off the site, beside or over the vacancy, rather than in it.", "RPBE": -0.75}, {"member": "Rh at 0.0 and 4.5 Å in Rh(211)", "note": "At 0.0 Å the guest lies 1.1 Å off the site, beside or over the vacancy, rather than in it. At 4.5 Å the guest lies 1.1 Å off the site, beside or over the vacancy, rather than in it. The state at 0.7 Å isn't the lowest that was found. A structure with one of the film's atoms moved by over 1.5 Å lies 0.44 eV lower, in rev-vdW-DF2 on the structures' mesh, and such structures weren't sought for themselves.", "rev-vdW-DF2": -1.8, "RPBE": -1.66, "BEEF-vdW": -1.68, "r²SCAN+rVV10": -1.89}, {"member": "Rh at 0.0 and 5.2 Å in Rh(110)", "note": "At 0.0 Å the guest lies 1.0 Å off the site, beside or over the vacancy, rather than in it. At 5.2 Å the guest lies 1.0 Å off the site, beside or over the vacancy, rather than in it.", "rev-vdW-DF2": -1.37, "r²SCAN+rVV10": -1.4}, {"member": "Rh at 0.2 and 4.3 Å in RhAl(110)", "RPBE": -1.15, "BEEF-vdW": -1.19, "r²SCAN+rVV10": -1.48}, {"member": "Rh at 0.5 and 3.3 Å in MnP-type RhSi(011)", "note": "At 0.5 Å the guest lies 2.0 Å off the site, beside or over the vacancy, rather than in it. At 3.3 Å the guest lies 1.5 Å off the site, beside or over the vacancy, rather than in it.", "r²SCAN+rVV10": -0.6}, {"member": "Ru at 0.0 and 3.9 Å in Ru(10-15)", "rev-vdW-DF2": -2.2, "RPBE": -2.05, "BEEF-vdW": -2.09, "r²SCAN+rVV10": -2.34}, {"member": "Ru at 0.0 and 4.2 Å in Ru(0001)", "rev-vdW-DF2": -1.43, "RPBE": -1.32, "BEEF-vdW": -1.38, "r²SCAN+rVV10": -1.51}, {"member": "Ru at 0.0 and 4.2 Å in RuAl(110)", "note": "At 0.0 Å the guest lies 1.3 Å off the site, beside or over the vacancy, rather than in it. At 4.2 Å the guest lies 1.0 Å off the site, beside or over the vacancy, rather than in it.", "rev-vdW-DF2": -1.47, "RPBE": -1.32, "BEEF-vdW": -1.34, "r²SCAN+rVV10": -1.5}, {"member": "Ru at 0.0 and 4.4 Å in Ru(10-11)", "note": "The state at 2.3 Å has one of the film's atoms 1.3 Å off its site, so its energy includes that rearrangement.", "rev-vdW-DF2": -1.72, "RPBE": -1.61, "BEEF-vdW": -1.64, "r²SCAN+rVV10": -1.82}, {"member": "Ru at 0.0 and 4.6 Å in Ru(10-10)", "rev-vdW-DF2": -2.22, "RPBE": -2.09, "BEEF-vdW": -2.13, "r²SCAN+rVV10": -2.36}, {"member": "Ru at 0.2 and 4.2 Å in CsCl-type RuSi(110)", "note": "At 0.2 Å the guest lies 2.0 Å off the site, beside or over the vacancy, rather than in it. At 4.2 Å the guest lies 1.9 Å off the site, beside or over the vacancy, rather than in it.", "rev-vdW-DF2": -1.57, "RPBE": -1.44, "BEEF-vdW": -1.54, "r²SCAN+rVV10": -1.77}, {"member": "Ru at 1.3 and 4.3 Å in RuAl(100)", "note": "At 1.3 Å the guest lies 0.9 Å off the site, beside or over the vacancy, rather than in it. At 4.3 Å the guest lies 1.0 Å off the site, beside or over the vacancy, rather than in it.", "r²SCAN+rVV10": 0.4}, {"member": "Sc at 0.0 and 4.8 Å in ScSi(010)", "note": "At 0.0 Å the guest lies 1.5 Å off the site, beside or over the vacancy, rather than in it. At 4.8 Å the guest lies 1.6 Å off the site, beside or over the vacancy, rather than in it. The state at 2.6 Å isn't the lowest that was found. The state at 4.8 Å may be a magnet, as its test with spin gave no usable energy.", "BEEF-vdW": -0.66}, {"member": "Sc at 0.2 and 4.9 Å in Al₃Sc(111)", "note": "At 0.2 Å the guest lies 1.7 Å off the site, beside or over the vacancy, rather than in it. At 4.9 Å the guest lies 1.7 Å off the site, beside or over the vacancy, rather than in it. The state at 0.2 Å isn't the lowest that was found. A structure with one of the film's atoms moved by over 1.5 Å lies 0.59 eV lower, in rev-vdW-DF2 on the structures' mesh, and such structures weren't sought for themselves.", "RPBE": -0.53, "BEEF-vdW": -0.66}, {"member": "Si at 0.0 and 3.8 Å in CoSi₂(110)", "BEEF-vdW": -0.18}, {"member": "Si at 0.0 and 4.1 Å in NbSi₂(10-12)", "note": "At 0.0 Å the guest lies 0.9 Å off the site, beside or over the vacancy, rather than in it.", "r²SCAN+rVV10": -0.57}, {"member": "Si at 0.0 and 4.2 Å in CsCl-type RuSi(110)", "rev-vdW-DF2": 0.5, "BEEF-vdW": 0.4}, {"member": "Si at 0.0 and 4.2 Å in MnP-type RhSi(011)", "rev-vdW-DF2": -0.53}, {"member": "Si at 0.0 and 4.2 Å in TaSi₂(10-12)"}, {"member": "Si at 0.0 and 4.4 Å in C54-TiSi₂(111)"}, {"member": "Si at 0.0 and 4.4 Å in CoSi(100)", "note": "The clean slab may be a magnet, as its test with spin gave no usable energy.", "RPBE": -0.2, "BEEF-vdW": -0.22, "r²SCAN+rVV10": -0.2}, {"member": "Si at 0.0 and 4.4 Å in tetragonal MoSi₂(112)", "note": "At 0.0 Å the guest lies 1.6 Å off the site, beside or over the vacancy, rather than in it.", "RPBE": -1.24, "BEEF-vdW": -1.3, "r²SCAN+rVV10": -1.37}, {"member": "Si at 0.0 and 4.4 Å in tetragonal WSi₂(112)", "note": "At 0.0 Å the guest lies 1.5 Å off the site, beside or over the vacancy, rather than in it.", "BEEF-vdW": -1.1, "r²SCAN+rVV10": -1.18}, {"member": "Si at 0.0 and 4.5 Å in hexagonal MoSi₂(10-11)", "note": "At 0.0 Å the guest lies 1.2 Å off the site, beside or over the vacancy, rather than in it. The state at 0.0 Å isn't the lowest that was found. A structure with one of the film's atoms moved by over 1.5 Å lies 0.10 eV lower, in rev-vdW-DF2 on the structures' mesh, and such structures weren't sought for themselves.", "rev-vdW-DF2": -0.22}, {"member": "Si at 0.0 and 4.5 Å in tetragonal MoSi₂(110)", "note": "At 0.0 Å the guest lies 1.6 Å off the site, beside or over the vacancy, rather than in it.", "rev-vdW-DF2": -0.4}, {"member": "Si at 0.0 and 4.6 Å in C54-TiSi₂(131)", "note": "At 0.0 Å the guest lies 1.4 Å off the site, beside or over the vacancy, rather than in it. The state at 0.5 Å has one of the film's atoms 1.5 Å off its site, so its energy includes that rearrangement.", "r²SCAN+rVV10": -0.9}, {"member": "Si at 0.0 and 4.6 Å in NiSi₂(111)", "rev-vdW-DF2": -0.2, "BEEF-vdW": -0.3}, {"member": "Si at 0.0 and 4.9 Å in NiSi(111)"}, {"member": "Si at 0.0 and 5.0 Å in NiSi(010)", "note": "The state at 0.0 Å may be a magnet, as its test with spin gave no usable energy."}, {"member": "Si at 0.0 and 5.0 Å in TiSi(210)", "rev-vdW-DF2": 0.7}, {"member": "Si at 0.0 and 5.1 Å in PtSi(011)"}, {"member": "Si at 0.0 and 5.1 Å in Ti₅Si₃(0001)", "rev-vdW-DF2": 0.06, "RPBE": 0.01, "BEEF-vdW": 0.0, "r²SCAN+rVV10": 0.03}, {"member": "Si at 0.0 and 5.4 Å in C49-TiSi₂(021)"}, {"member": "Si at 0.0 and 5.6 Å in ZrSi₂(021)"}, {"member": "Si at 0.0 and 6.1 Å in CoSi₂(111)", "note": "The state at 4.5 Å has a whole plane of the film shifted sideways by 0.3 Å, so its energy may depend on the slab's size. The state at 6.1 Å has a whole plane of the film shifted sideways by 0.3 Å, so its energy may depend on the slab's size."}, {"member": "Si at 0.4 and 5.4 Å in ScSi(010)", "note": "The state at 0.4 Å may be a magnet, as its test with spin gave no usable energy. The state at 2.1 Å may be a magnet, as its test with spin gave no usable energy. The state at 5.4 Å may be a magnet, as its test with spin gave no usable energy.", "rev-vdW-DF2": -0.07, "RPBE": -0.04, "BEEF-vdW": -0.06, "r²SCAN+rVV10": -0.06}, {"member": "Si at 0.6 and 3.5 Å in δ-Ni₂Si(100)", "note": "The clean slab may be a magnet, as its test with spin gave no usable energy."}, {"member": "Ta at 0.0 and 4.6 Å in Ta(110)", "note": "At 0.0 Å the guest lies 0.9 Å off the site, beside or over the vacancy, rather than in it. The state at 2.2 Å has one of the film's atoms 1.2 Å off its site, so its energy includes that rearrangement.", "r²SCAN+rVV10": -1.25}, {"member": "Ta at 0.6 and 3.7 Å in ε-TaN(10-11)", "note": "At 0.6 Å the guest lies 1.1 Å off the site, beside or over the vacancy, rather than in it. At 3.7 Å the guest lies 1.4 Å off the site, beside or over the vacancy, rather than in it.", "rev-vdW-DF2": -2.99, "RPBE": -2.78, "BEEF-vdW": -2.87, "r²SCAN+rVV10": -3.11}, {"member": "Ta at 0.8 and 4.2 Å in TaSi₂(10-12)", "note": "At 0.8 Å the guest lies 1.1 Å off the site, beside or over the vacancy, rather than in it. At 4.2 Å the guest lies 1.3 Å off the site, beside or over the vacancy, rather than in it. The state at 0.8 Å has one of the film's atoms 1.3 Å off its site, so its energy includes that rearrangement. The state at 0.8 Å isn't the lowest that was found. A structure with the guest over 2.4 Å from the site lies 0.82 eV lower, in rev-vdW-DF2 on the structures' mesh, and such structures weren't sought for themselves. The state at 1.2 Å isn't the lowest that was found. A structure with the guest over 2.4 Å from the site lies 1.10 eV lower, in rev-vdW-DF2 on the structures' mesh, and such structures weren't sought for themselves. The state at 3.3 Å isn't the lowest that was found. A structure with the guest over 2.4 Å from the site lies 0.49 eV lower, in rev-vdW-DF2 on the structures' mesh, and such structures weren't sought for themselves. The state at 4.2 Å isn't the lowest that was found. A structure with the guest over 2.4 Å from the site lies 0.66 eV lower, in rev-vdW-DF2 on the structures' mesh, and such structures weren't sought for themselves.", "rev-vdW-DF2": -1.63, "RPBE": -1.55, "BEEF-vdW": -1.69, "r²SCAN+rVV10": -1.67}, {"member": "Ta at 1.3 and 4.0 Å in Al₃Ta(110)", "note": "At 1.3 Å the guest lies 1.6 Å off the site, beside or over the vacancy, rather than in it. At 4.0 Å the guest lies 1.6 Å off the site, beside or over the vacancy, rather than in it.", "rev-vdW-DF2": -0.1, "RPBE": 0.03, "BEEF-vdW": -0.07, "r²SCAN+rVV10": -0.03}, {"member": "Ti at 0.0 and 4.5 Å in Ti(0001)", "note": "The clean slab is 0.02 eV lower with spin in rev-vdW-DF2, with a moment of 5.1 μB. Every method's energy includes that gain, and the structure wasn't relaxed with it.", "r²SCAN+rVV10": -0.6}, {"member": "Ti at 0.0 and 4.6 Å in C54-TiSi₂(131)", "note": "At 0.0 Å the guest lies 1.1 Å off the site, beside or over the vacancy, rather than in it. At 4.6 Å the guest lies 1.4 Å off the site, beside or over the vacancy, rather than in it. The state at 0.0 Å isn't the lowest that was found. A structure with the guest over 2.4 Å from the site lies 0.33 eV lower, in rev-vdW-DF2 on the structures' mesh, and such structures weren't sought for themselves. The state at 0.6 Å isn't the lowest that was found. The state at 2.8 Å has one of the film's atoms 1.4 Å off its site, so its energy includes that rearrangement. The state at 2.8 Å isn't the lowest that was found. A structure with the guest over 2.4 Å from the site lies 0.32 eV lower, in rev-vdW-DF2 on the structures' mesh, and such structures weren't sought for themselves. The state at 4.6 Å isn't the lowest that was found. A structure with the guest over 2.4 Å from the site lies 0.64 eV lower, in rev-vdW-DF2 on the structures' mesh, and such structures weren't sought for themselves.", "rev-vdW-DF2": -2.17, "RPBE": -2.03, "BEEF-vdW": -2.16, "r²SCAN+rVV10": -2.26}, {"member": "Ti at 0.2 and 4.2 Å in TiN(100)", "note": "At 0.2 Å the guest lies 0.8 Å off the site, beside or over the vacancy, rather than in it. At 4.2 Å the guest lies 0.9 Å off the site, beside or over the vacancy, rather than in it. The state at 0.2 Å may be a magnet, as its test with spin gave no usable energy. The state at 2.2 Å may be a magnet, as its test with spin gave no usable energy. The state at 4.2 Å may be a magnet, as its test with spin gave no usable energy."}, {"member": "Ti at 0.2 and 5.1 Å in Ti₅Si₃(0001)", "note": "At 0.2 Å the guest lies 2.0 Å off the site, beside or over the vacancy, rather than in it. At 5.1 Å the guest lies 2.0 Å off the site, beside or over the vacancy, rather than in it.", "rev-vdW-DF2": -1.66, "RPBE": -1.56, "BEEF-vdW": -1.71, "r²SCAN+rVV10": -1.69}, {"member": "Ti at 0.4 and 5.1 Å in TiSi(210)", "note": "At 0.4 Å the guest lies 1.3 Å off the site, beside or over the vacancy, rather than in it. At 5.1 Å the guest lies 1.7 Å off the site, beside or over the vacancy, rather than in it. The state at 3.1 Å isn't the lowest that was found. A structure with the guest over 2.4 Å from the site lies 0.83 eV lower, in rev-vdW-DF2 on the structures' mesh, and such structures weren't sought for themselves.", "rev-vdW-DF2": -1.43, "RPBE": -1.32, "BEEF-vdW": -1.44, "r²SCAN+rVV10": -1.49}, {"member": "Ti at 1.0 and 4.5 Å in C49-TiSi₂(021)", "note": "At 1.0 Å the guest lies 1.0 Å off the site, beside or over the vacancy, rather than in it. At 4.5 Å the guest lies 1.9 Å off the site, beside or over the vacancy, rather than in it. The state at 1.0 Å has one of the film's atoms 1.2 Å off its site, so its energy includes that rearrangement. The state at 1.0 Å isn't the lowest that was found. A structure with one of the film's atoms moved by over 1.5 Å lies 0.30 eV lower, in rev-vdW-DF2 on the structures' mesh, and such structures weren't sought for themselves. The state at 1.3 Å has one of the film's atoms 1.4 Å off its site, so its energy includes that rearrangement. The state at 1.3 Å isn't the lowest that was found. A structure with one of the film's atoms moved by over 1.5 Å lies 0.15 eV lower, in rev-vdW-DF2 on the structures' mesh, and such structures weren't sought for themselves. The state at 4.2 Å isn't the lowest that was found. A structure with one of the film's atoms moved by over 1.5 Å lies 0.19 eV lower, in rev-vdW-DF2 on the structures' mesh, and such structures weren't sought for themselves. The state at 4.5 Å has one of the film's atoms 1.3 Å off its site, so its energy includes that rearrangement.", "RPBE": -0.96, "r²SCAN+rVV10": -1.02}, {"member": "Ti at 1.0 and 4.7 Å in C54-TiSi₂(111)", "note": "At 1.0 Å the guest lies 1.0 Å off the site, beside or over the vacancy, rather than in it. At 4.7 Å the guest lies 1.1 Å off the site, beside or over the vacancy, rather than in it. The state at 1.0 Å has one of the film's atoms 1.5 Å off its site, so its energy includes that rearrangement. The state at 1.8 Å has one of the film's atoms 1.3 Å off its site, so its energy includes that rearrangement. The state at 1.8 Å isn't the lowest that was found. A structure with the guest over 2.4 Å from the site lies 0.56 eV lower, in rev-vdW-DF2 on the structures' mesh, and such structures weren't sought for themselves. The state at 4.7 Å isn't the lowest that was found. A structure with the guest over 2.4 Å from the site lies 0.47 eV lower, in rev-vdW-DF2 on the structures' mesh, and such structures weren't sought for themselves.", "rev-vdW-DF2": -1.76, "RPBE": -1.77, "BEEF-vdW": -1.83, "r²SCAN+rVV10": -1.84}, {"member": "Ti at 1.3 and 4.0 Å in Al₃Ti(110)", "note": "At 1.3 Å the guest lies 1.6 Å off the site, beside or over the vacancy, rather than in it. At 4.0 Å the guest lies 1.7 Å off the site, beside or over the vacancy, rather than in it. The state at 1.3 Å isn't the lowest that was found. A structure with one of the film's atoms moved by over 1.5 Å lies 0.52 eV lower, in rev-vdW-DF2 on the structures' mesh, and such structures weren't sought for themselves.", "rev-vdW-DF2": 0.02, "BEEF-vdW": 0.02, "r²SCAN+rVV10": 0.08}, {"member": "Ti at 1.3 and 4.2 Å in γ-TiAl(110)", "note": "The state at 1.3 Å isn't the lowest that was found. A structure with one of the film's atoms moved by over 1.5 Å lies 0.04 eV lower, in rev-vdW-DF2 on the structures' mesh, and such structures weren't sought for themselves.", "RPBE": 0.18}, {"member": "W at 0.0 and 4.4 Å in W(110)", "note": "At 4.4 Å the guest lies 0.8 Å off the site, beside or over the vacancy, rather than in it.", "rev-vdW-DF2": -1.58, "RPBE": -1.56, "BEEF-vdW": -1.71, "r²SCAN+rVV10": -1.84}, {"member": "W at 0.0 and 4.6 Å in W(100)", "note": "At 0.0 Å the guest lies 0.8 Å off the site, beside or over the vacancy, rather than in it. At 4.6 Å the guest lies 0.9 Å off the site, beside or over the vacancy, rather than in it.", "rev-vdW-DF2": -3.63, "RPBE": -3.57, "BEEF-vdW": -3.71, "r²SCAN+rVV10": -3.96}, {"member": "W at 1.2 and 5.1 Å in tetragonal WSi₂(112)", "note": "At 1.2 Å the guest lies 1.2 Å off the site, beside or over the vacancy, rather than in it. At 5.1 Å the guest lies 1.3 Å off the site, beside or over the vacancy, rather than in it. The state at 1.2 Å isn't the lowest that was found. A structure with one of the film's atoms moved by over 1.5 Å lies 0.57 eV lower, in rev-vdW-DF2 on the structures' mesh, and such structures weren't sought for themselves. The state at 3.1 Å has one of the film's atoms 1.4 Å off its site, so its energy includes that rearrangement. The state at 3.1 Å isn't the lowest that was found. A structure with the guest over 2.4 Å from the site lies 0.05 eV lower, in rev-vdW-DF2 on the structures' mesh, and such structures weren't sought for themselves.", "rev-vdW-DF2": -0.9, "RPBE": -0.8, "BEEF-vdW": -1.0, "r²SCAN+rVV10": -0.95}, {"member": "Zr at 1.1 and 4.6 Å in ZrSi₂(021)", "note": "At 1.1 Å the guest lies 2.1 Å off the site, beside or over the vacancy, rather than in it. At 4.6 Å the guest lies 1.2 Å off the site, beside or over the vacancy, rather than in it. The state at 1.1 Å isn't the lowest that was found. A structure with one of the film's atoms moved by over 1.5 Å lies 1.50 eV lower, in rev-vdW-DF2 on the structures' mesh, and such structures weren't sought for themselves. The state at 4.3 Å isn't the lowest that was found. A structure with one of the film's atoms moved by over 1.5 Å lies 0.12 eV lower, in rev-vdW-DF2 on the structures' mesh, and such structures weren't sought for themselves. The state at 4.6 Å has one of the film's atoms 1.3 Å off its site, so its energy includes that rearrangement. The state at 4.6 Å isn't the lowest that was found. A structure with the guest over 2.4 Å from the site lies 0.49 eV lower, in rev-vdW-DF2 on the structures' mesh, and such structures weren't sought for themselves.", "rev-vdW-DF2": -1.02, "RPBE": -0.95}]}]}